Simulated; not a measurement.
{"formula": "Fe2Ir3", "space_group": "R-3m", "property": "magnetic moments under pressure", "method": {"name": "r²SCAN, from cells of slightly less and more volume with the shape and atoms relaxed, at 0 K", "program": "dft", "known_error": "In our tests of r²SCAN on three strongly magnetic metals, the net moment's fall with pressure was within 12% of the measured one in two of them, but three times too small in YFe₂, and in 29 crystals whose d ln m/d ln V was 1 or more, another meta-GGA found no magnetic order in half, and typically differed by a factor of two in the rest."}, "notes": ["The values leave out spin–orbit coupling.", "The remaining notes are on the crystal's structure and ground state.", "r²SCAN puts the magnetic metals Cr, Fe and Co too low in energy beside many of their compounds, so one that has been made can seem unstable, most of all where that element is among its competing phases.", "r²SCAN can give a metal moments that are too large, or that the real one lacks, and can choose the wrong order."], "structure": {"cell": {"a": 2.697, "c": 32.188}, "sites": [["Fe", "6c", 0, 0, 0.3991], ["Ir", "3a", 0, 0, 0], ["Ir", "6c", 0, 0, 0.2025]], "relaxed_in": "r²SCAN", "starting_structure": "a calculated one from the Alexandria database"}, "values": {"log_moment_slope_with_log_volume": 0.8, "hydrostatic_bulk_modulus_GPa": 273}, "ground_state": {"method": "r²SCAN", "program": "dft", "energy_above_hull_meV_per_atom": 88, "magnetic_order": "antiferromagnetic"}, "notes_on_the_results": {"notes": ["With 2% less and more volume (steps of 0.02 in ln V), and the shape and atoms relaxed, in the same magnetic order, the pressure changes by +5.72 and −5.21 GPa, which is a bulk modulus of 273 GPa. Each 1% of volume changes a by 0.33% and c by 0.33%.", "The integral of the spin density's size, which is 1.41 μB per atom, changes by −1.64% when squeezed and by +1.57% when stretched, so d ln m/d ln V is 0.80."]}, "run_times": {"this_property": ["r²SCAN relaxation in a fixed cell, 7 runs (5 atoms, 1,568 k-points, spin-polarised): from 13 s (2 steps) to 29 s (3 steps) on 16 vCPUs (AMD EPYC), summing to 2.4 min."]}}